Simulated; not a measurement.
{"formula": "SrZnIrO5", "space_group": "C2/c", "property": "infrared spectrum", "method": {"name": "r²SCAN, from the harmonic vibrations at Γ and the Born charges, with those charges from Berry phases, and with the electronic permittivity in HSE06", "program": "dft", "known_error": "In our tests of r²SCAN on 200 measured infrared and Raman lines of 41 crystals, half of the frequencies were within 1.6% and nine in ten within 7%, soft ones worst, but no intensity was compared with a measurement; none of those tests was on a magnet."}, "notes": ["In our tests HSE06's electronic permittivity was 5% below the measured one in MnO, and 7 to 25% below PBEsol+U's in four oxides.", "By symmetry, the optical modes are 9Ag + 12Bg, seen in Raman spectra alone; and 11Au + 13Bu, seen in infrared spectra alone.", "Only a few kinds of bond are examined in naming a mode's motion, so it may also stretch others.", "The lines are at their harmonic, transverse frequencies. Stability away from Γ wasn't calculated. Intensities are areas, averaged over directions and for a mole of the formula as it's written. A relative one has the largest as 100, and is null where symmetry forbids the line. Brackets give the direction of the field that is absorbed. Only the main shares of the kinetic energy are given.", "The values leave out spin–orbit coupling.", "The remaining notes are on the crystal's structure and ground state.", "With spin–orbit coupling a gap in r²SCAN is usually too narrow, so it needn't be nearer the real one than the gap without.", "The magnetic orders were compared without spin–orbit coupling, which is strong on Ir, and can change which is lowest.", "r²SCAN can choose the wrong magnetic order, or give one to a crystal that really has none."], "caution": "The crystal's structure or ground state is in some doubt; see the notes after the results.", "structure": {"cell": {"a": 6.605, "b": 9.383, "c": 7.229, "beta": 111.18}, "sites": [["Sr", "4e", 0, 0.3392, 0.25], ["Zn", "4e", 0, 0.6876, 0.25], ["Ir", "4a", 0, 0, 0], ["O", "4e", 0, 0.069, 0.25], ["O", "8f", 0.1, 0.1883, 0.5923], ["O", "8f", 0.2021, 0.4419, 0.9364]], "relaxed_in": "r²SCAN", "starting_structure": "a calculated one from the Alexandria database"}, "values": {"infrared_active_lines": 24, "strongest_line_cm-1": 601, "its_intensity_km_per_mol": 2797, "total_intensity_km_per_mol": 11176, "highest_polar_longitudinal_frequency_cm-1": 809, "lines": [{"frequency_cm-1": 38, "symmetry": "Bg", "relative_intensity": null, "raman_active": true, "kinetic_energy": "Sr 89%"}, {"frequency_cm-1": 53, "symmetry": "Bu (⊥ b)", "relative_intensity": 3, "raman_active": false, "kinetic_energy": "Sr 74%, Ir 18%"}, {"frequency_cm-1": 76, "symmetry": "Bg", "relative_intensity": null, "raman_active": true, "kinetic_energy": "O 62%, Zn 38%"}, {"frequency_cm-1": 109, "symmetry": "Bu (⊥ b)", "relative_intensity": 2, "raman_active": false, "kinetic_energy": "Ir 46%, Zn 32%"}, {"frequency_cm-1": 118, "symmetry": "Ag", "relative_intensity": null, "raman_active": true, "kinetic_energy": "Sr 67%, Zn 17%, O 16%"}, {"frequency_cm-1": 124, "symmetry": "Bg", "relative_intensity": null, "raman_active": true, "kinetic_energy": "Zn 52%, Sr 36%"}, {"frequency_cm-1": 125, "symmetry": "Au (∥ b)", "relative_intensity": 0, "raman_active": false, "kinetic_energy": "Ir 61%"}, {"frequency_cm-1": 148, "symmetry": "Bu (⊥ b)", "relative_intensity": 2, "raman_active": false, "kinetic_energy": "Zn 46%, Sr 23%, Ir 22%"}, {"frequency_cm-1": 161, "symmetry": "Bu (⊥ b)", "relative_intensity": 7, "raman_active": false, "kinetic_energy": "Ir 28%, Zn 26%, O 25%"}, {"frequency_cm-1": 166, "symmetry": "Au (∥ b)", "relative_intensity": 2, "raman_active": false, "kinetic_energy": "Sr 60%, Ir 28%"}, {"frequency_cm-1": 171, "symmetry": "Ag", "relative_intensity": null, "raman_active": true, "kinetic_energy": "Zn 58%, O 24%, Sr 18%"}, {"frequency_cm-1": 174, "symmetry": "Bg", "relative_intensity": null, "raman_active": true, "kinetic_energy": "Sr 51%, Zn 35%"}, {"frequency_cm-1": 186, "symmetry": "Bu (⊥ b)", "relative_intensity": 6, "raman_active": false, "kinetic_energy": "Zn 29%, O 27%, Ir 23%"}, {"frequency_cm-1": 192, "symmetry": "Au (∥ b)", "relative_intensity": 10, "raman_active": false, "kinetic_energy": "Zn 41%, O 39%, Ir 17%"}, {"frequency_cm-1": 217, "symmetry": "Au (∥ b)", "relative_intensity": 0, "raman_active": false, "kinetic_energy": "Ir 71%, O 26%"}, {"frequency_cm-1": 217, "symmetry": "Bg", "relative_intensity": null, "raman_active": true, "kinetic_energy": "O 73%, Zn 17%"}, {"frequency_cm-1": 236, "symmetry": "Ag", "relative_intensity": null, "raman_active": true, "kinetic_energy": "O 86%"}, {"frequency_cm-1": 237, "symmetry": "Bg", "relative_intensity": null, "raman_active": true, "kinetic_energy": "O 55%, Zn 35%"}, {"frequency_cm-1": 282, "symmetry": "Bu (⊥ b)", "relative_intensity": 44, "raman_active": false, "kinetic_energy": "O 82%"}, {"frequency_cm-1": 298, "symmetry": "Ag", "relative_intensity": null, "raman_active": true, "kinetic_energy": "O 99%"}, {"frequency_cm-1": 299, "symmetry": "Bu (⊥ b)", "relative_intensity": 3, "raman_active": false, "kinetic_energy": "O 78%, Ir 17%"}, {"frequency_cm-1": 314, "symmetry": "Au (∥ b)", "relative_intensity": 4, "raman_active": false, "kinetic_energy": "O 65%, Ir 21%"}, {"frequency_cm-1": 342, "symmetry": "Bu (⊥ b)", "relative_intensity": 10, "raman_active": false, "kinetic_energy": "O 82%"}, {"frequency_cm-1": 344, "symmetry": "Bg", "relative_intensity": null, "raman_active": true, "kinetic_energy": "O 92%"}, {"frequency_cm-1": 353, "symmetry": "Ag", "relative_intensity": null, "raman_active": true, "kinetic_energy": "O 79%, Zn 21%"}, {"frequency_cm-1": 363, "symmetry": "Au (∥ b)", "relative_intensity": 6, "raman_active": false, "kinetic_energy": "O 86%"}, {"frequency_cm-1": 367, "symmetry": "Bu (⊥ b)", "relative_intensity": 12, "raman_active": false, "kinetic_energy": "O 77%"}, {"frequency_cm-1": 372, "symmetry": "Au (∥ b)", "relative_intensity": 6, "raman_active": false, "kinetic_energy": "O 78%, Ir 20%"}, {"frequency_cm-1": 391, "symmetry": "Bg", "relative_intensity": null, "raman_active": true, "kinetic_energy": "O 94%"}, {"frequency_cm-1": 409, "symmetry": "Ag", "relative_intensity": null, "raman_active": true, "kinetic_energy": "O 100%"}, {"frequency_cm-1": 428, "symmetry": "Au (∥ b)", "relative_intensity": 15, "raman_active": false, "kinetic_energy": "O 82%"}, {"frequency_cm-1": 435, "symmetry": "Bu (⊥ b)", "relative_intensity": 33, "raman_active": false, "kinetic_energy": "O 79%"}, {"frequency_cm-1": 463, "symmetry": "Bg", "relative_intensity": null, "raman_active": true, "kinetic_energy": "O 93%"}, {"frequency_cm-1": 469, "symmetry": "Au (∥ b)", "relative_intensity": 0, "raman_active": false, "kinetic_energy": "O 94%"}, {"frequency_cm-1": 497, "symmetry": "Ag", "relative_intensity": null, "raman_active": true, "kinetic_energy": "O 99%"}, {"frequency_cm-1": 561, "symmetry": "Bu (⊥ b)", "relative_intensity": 42, "raman_active": false, "kinetic_energy": "O 93%", "motion": "stretches Ir–O"}, {"frequency_cm-1": 587, "symmetry": "Bg", "relative_intensity": null, "raman_active": true, "kinetic_energy": "O 99%", "motion": "stretches Ir–O and Zn–O"}, {"frequency_cm-1": 596, "symmetry": "Au (∥ b)", "relative_intensity": 51, "raman_active": false, "kinetic_energy": "O 92%", "motion": "stretches Ir–O and Zn–O"}, {"frequency_cm-1": 601, "symmetry": "Bu (⊥ b)", "relative_intensity": 100, "raman_active": false, "kinetic_energy": "O 94%", "motion": "stretches Ir–O"}, {"frequency_cm-1": 617, "symmetry": "Ag", "relative_intensity": null, "raman_active": true, "kinetic_energy": "O 98%", "motion": "stretches Zn–O and Ir–O"}, {"frequency_cm-1": 649, "symmetry": "Bg", "relative_intensity": null, "raman_active": true, "kinetic_energy": "O 98%", "motion": "stretches Ir–O"}, {"frequency_cm-1": 677, "symmetry": "Bu (⊥ b)", "relative_intensity": 36, "raman_active": false, "kinetic_energy": "O 97%", "motion": "stretches Ir–O"}, {"frequency_cm-1": 708, "symmetry": "Au (∥ b)", "relative_intensity": 4, "raman_active": false, "kinetic_energy": "O 95%", "motion": "stretches Ir–O and Zn–O"}, {"frequency_cm-1": 734, "symmetry": "Ag", "relative_intensity": null, "raman_active": true, "kinetic_energy": "O 100%", "motion": "stretches Ir–O and Zn–O"}, {"frequency_cm-1": 798, "symmetry": "Bg", "relative_intensity": null, "raman_active": true, "kinetic_energy": "O 100%", "motion": "stretches Ir–O"}]}, "ground_state": {"method": "r²SCAN", "program": "dft", "energy_above_hull_meV_per_atom": 29, "magnetic_order": "antiferromagnetic"}, "notes_on_the_results": {"notes": ["The Born charges, as means over directions and each element's atoms, are 2.69 for Sr, 2.72 for Zn, 7.98 for Ir and −2.68 for O. A line's dipole needn't follow from the mean Born charges, since their principal values run from 1.99 to 3.26 for Sr, from 2.01 to 3.25 for Zn, from 5.88 to 10.81 for Ir and from −7.56 to −1.04 for O.", "The remaining notes are on the crystal's structure and ground state.", "The ground state's band edges weren't searched for again with spin–orbit coupling, so its gap with that may be too wide.", "Without a U, the gap in r²SCAN of a compound with moments on an open d shell can be several times too narrow."]}, "run_times": {"this_property": ["r²SCAN finite-difference Γ-point phonons with their ground state (32 atoms, 90 k-points, spin-polarised): 9.8 min on 16 vCPUs (AMD EPYC).", "r²SCAN single point with Berry-phase polarisation, 25 runs (32 atoms, 120 k-points, spin-polarised): 25 s to 2.6 min each on 16 vCPUs, summing to 40 min.", "HSE06 single point (32 atoms, 24 k-points, spin-polarised): 76 s on 16 vCPUs (AMD EPYC).", "HSE06 DFPT permittivity and Born charges with their ground state (32 atoms, 24 k-points, further k-points of its own for the field's response, spin-polarised): 32 min on 32 vCPUs (Intel Xeon).", "Together these used 31 vCPU-hours."]}}